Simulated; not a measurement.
{"formula": "Mn2As", "space_group": "P4/nmm", "property": "orbital make-up of the electronic states", "method": {"name": "r²SCAN, with Löwdin's projections of the states", "program": "our DFT code", "known_error": "In our tests on 61 crystals, our DFT code and VASP agreed within 0.05 eV on a centre and 1 point on a share nine times in ten, but another choice of orbitals often changes a share by 10 to 60% of itself, and typically moves a centre by 0.1 eV, or by 0.3 for an early metal's d and 0.7 for a metal's p."}, "notes": ["Our DFT code projects the states on free atoms' orbitals, made orthogonal by Löwdin's method, and our own script averages over energy, so counts and shares are approximate.", "A shell's centre is the mean energy of the middle 80% of its filled states, over all its element's atoms, and its marks are the means around their 10% and 90% points. Its count includes its share of the bonds, so a formally empty shell has one too.", "Energies are from the Fermi level, and states are counted down to −12 eV, or −17 for As 4s and As 4p. A shell may have gaps between its marks, so its centre is a mean and needn't be a level. Weight in a distant band can pull a mark far out, and the centre too.", "Densities of states are of both spins, and are converged to about 5%, except beside narrow peaks and in dips. Those at the Fermi level are averaged over about 0.1 eV, so beside a steep edge they take in its tail.", "The rest of the states lies in shells that aren't named, such as most elements' outer s, or in no orbital, as between the atoms. Most metals' empty p shells aren't projected on, so their neighbours' counts and shares take in part of that weight.", "The remaining notes are on the crystal's structure and ground state.", "r²SCAN can give a metal moments that are too large, or that the real one lacks, and can choose the wrong order.", "r²SCAN's large moments on Mn made several metals' volumes over 5% too large in our tests."], "caution": "The crystal's structure or ground state is in some doubt; see the notes after the results.", "values": {"filled_shells": {"Mn 3d": {"electrons_per_atom": 5.6, "centre_eV": -3.21, "lower_mark_eV": -5.0, "upper_mark_eV": -1.0}, "As 4s": {"electrons_per_atom": 1.7, "centre_eV": -12.25, "lower_mark_eV": -13.0, "upper_mark_eV": -8.1}, "As 4p": {"electrons_per_atom": 4.3, "centre_eV": -4.35, "lower_mark_eV": -6.5, "upper_mark_eV": -1.4}}, "states_at_the_fermi_level_per_eV_per_atom": 0.42, "mean_states_per_eV_per_atom_in_ranges_from_the_fermi_level": {"−1.5 to 0 eV": 0.54, "−0.3 to 0 eV": 0.45, "0 to 0.3 eV": 0.4, "0 to 1.5 eV": 0.76}, "shares_at_the_fermi_level_percent": {"Mn 3d": 75, "As 4p": 13, "the rest": 12}, "states_at_the_fermi_level_per_eV_per_atom_of_its_element": {"Mn 3d": 0.47, "As 4s": 0.006, "As 4p": 0.17}}, "structure": {"origin_choice": 2, "cell": {"a": 3.868, "c": 6.293}, "sites": [["Mn", "2a", 0.75, 0.25, 0], ["Mn", "2c", 0.25, 0.25, 0.328], ["As", "2c", 0.25, 0.25, 0.7322]], "relaxed_in": "r²SCAN", "starting_structure": "a measured one from the Crystallography Open Database"}, "ground_state": {"method": "r²SCAN", "program": "our DFT code", "energy_above_hull_meV_per_atom": 0, "magnetic_order": "antiferromagnetic", "kind_of_order_is_decided_in_this_method": false}, "notes_on_the_results": {"notes": ["Within 1.5 eV of the Fermi level the density of states, per eV and atom and averaged over about 0.1 eV, is highest (1.41) at +1.05 eV. Within 1.5 eV of the Fermi level it is lowest (0.23) at +0.65 eV.", "The remaining notes are on the crystal's structure and ground state.", "Its volume ends 6% larger than in the measured structure from which it began, which is beyond the usual error.", "The magnetic order is undecided, since the lowest states are too close to rank with confidence."]}, "run_times": {"this_property": ["Our DFT code, r²SCAN single point with density of states (12 atoms, 243 k-points, 1,734-point k-mesh for the density of states, spin-polarised): 41 s on 16 vCPUs (AMD EPYC)."]}}